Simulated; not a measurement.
{"formula": "K2Ni3PdF12", "space_group": "R-3m", "property": "band gap", "method": {"name": "HSE06, without phonons or spin–orbit coupling", "program": "dft", "known_error": "In our tests on 44 magnetic insulators of 3d metals, HSE06 missed the measured gap, mostly an edge of absorption, by 0.7 eV on average, and was usually too wide."}, "notes": ["The least direct gap is taken within one spin.", "Coordinates of k are in the reciprocal axes of the conventional cell.", "The remaining notes are on the crystal's structure and ground state.", "r²SCAN+U can choose the wrong magnetic order, or give one to a crystal that really has none."], "caution": "The crystal's structure or ground state is in some doubt; see the notes after the results.", "structure": {"cell": {"a": 7.158, "c": 18.211}, "sites": [["K", "6c", 0, 0, 0.4032], ["Ni", "9d", 0.5, 0, 0.5], ["Pd", "3a", 0, 0, 0], ["F", "18h", 0.1305, 0.8695, 0.9429], ["F", "18h", 0.1357, 0.8643, 0.1923]], "relaxed_in": "r²SCAN+U (U = 2.4 eV on Ni)", "starting_structure": "a calculated one from the Alexandria database"}, "values": {"band_gap_eV": 1.99, "gap_type": "indirect, but nearly direct", "valence_top_at": "zone-boundary point k = (0, 0, 1.5)", "conduction_bottom_at": "zone-boundary point k = (0.5, 0, 0.5)", "least_direct_gap_eV": 2.01, "least_direct_gap_at": "zone-boundary point k = (0, 0, 1.5)", "sizes_of_the_largest_moments_within_atomic_spheres_μB": {"Ni": 1.74}}, "ground_state": {"method": "r²SCAN+U", "program": "dft", "energy_above_hull_meV_per_atom": 75, "band_gap_eV": 0.94, "magnetic_order": "ferrimagnetic", "kind_of_order_is_decided_in_this_method": false}, "notes_on_the_results": {"notes": ["Both edges belong to the majority spin.", "The remaining notes are on the crystal's structure and ground state.", "The magnetic order is undecided, since the lowest states are too close to rank with confidence."]}, "run_times": {"this_property": ["HSE06 single point with band energies (18 atoms, 3×3×3 k-mesh, bands at 5 k-points, spin-polarised): 82 s on 16 vCPUs (Intel Xeon)."]}}